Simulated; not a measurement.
{"formula": "Y2Cr2O7", "space_group": "I4_1/a", "property": "electronic permittivity and Born charges", "method": {"name": "HSE06 perturbation theory, with the ions held, on the structure from r²SCAN+U (U = 1 eV on Cr), in its magnetic order and averaged over that order's domains", "program": "dft", "known_error": "In our tests of HSE06 on 15 magnetic insulators, beside four in which it gave no value or didn't finish, the electronic permittivity was typically 6% from the measured one, and no crystal's mean error was much over 10%, except in two compounds of Eu, whose values were 20 and 51% too high."}, "notes": ["The indices and the reflectance, at normal incidence, hold well below the gap and above the vibrations, and the polarisability is by Clausius and Mossotti's relation. A single permittivity is a mean over directions, and the single index and the reflectance follow from the mean electronic permittivity. The principal indices are listed lowest first, and the birefringence is their spread.", "Tensors have x along a and y in the plane of a and b, and a Born tensor is that of the atom at its site's listed position, with a row for each direction of the field. An element's sites are numbered in the structure's order.", "The structure's stability wasn't tested in HSE06.", "The remaining notes are on the crystal's structure and ground state.", "r²SCAN+U can choose the wrong magnetic order, or give one to a crystal that really has none."], "caution": "Some of these results are doubtful; see the notes after them.", "values": {"electronic_permittivity": 5.89, "refractive_index": 2.43, "principal_refractive_indices": [2.424, 2.428, 2.428], "birefringence": 0.005, "reflectance_below_the_gap": 0.173, "electronic_polarisability_Å3_per_formula_unit": 18.2, "electronic_permittivity_tensor": [[5.9, 0, 0], [0, 5.9, 0], [0, 0, 5.87]], "born_charges_e": [{"site": "Y", "mean": 3.91, "tensor": [[3.9, 0.08, -0.26], [-0.34, 3.92, 0.01], [0.43, 0.04, 3.9]]}, {"site": "Cr", "mean": 5.86, "tensor": [[5.97, -0.39, -0.66], [-0.09, 5.82, -0.34], [-0.69, -0.3, 5.8]]}, {"site": "O1", "mean": -2.66, "tensor": [[-2.66, -0.06, 0], [0.06, -2.66, 0], [0, 0, -2.65]]}, {"site": "O2", "mean": -2.85, "tensor": [[-1.73, 0.11, 0], [-0.24, -4.7, 0], [0, 0, -2.12]]}, {"site": "O3", "mean": -2.8, "tensor": [[-2.39, -0.63, -0.91], [-0.42, -2.87, -1.17], [-0.75, -1.26, -3.13]]}]}, "structure": {"origin_choice": 2, "cell": {"a": 7.036, "c": 9.936}, "sites": [["Y", "8c", 0, 0, 0], ["Cr", "8d", 0, 0, 0.5], ["O", "4a", 0, 0.25, 0.125], ["O", "8e", 0, 0.25, 0.422], ["O", "16f", 0.2021, 0.0471, 0.6306]], "relaxed_in": "r²SCAN+U (U = 1 eV on Cr)", "starting_structure": "a calculated one from the Materials Project"}, "ground_state": {"method": "r²SCAN+U", "program": "dft", "energy_above_hull_meV_per_atom": 38, "magnetic_order": "ferromagnetic"}, "notes_on_the_results": {"notes": ["Where the gap without exact exchange is narrow or closed, as it is here, HSE06's electronic permittivity can be far off.", "The remaining notes are on the crystal's structure and ground state.", "The crystal's relaxation began in space group P-1 with 22 atoms in the primitive cell, and ended within 0.03 Å of the higher symmetry of space group I4_1/a.", "Learned potentials relaxed some other structures of this formula and put them higher, and DFT didn't calculate them, so one may still be lower.", "In our tests on oxides of tetravalent or pentavalent Cr, so narrow a gap in r²SCAN with a U was typically a quarter of HSE06's. So it may be several times too narrow, though the only one that we could set against measurement was too wide."]}, "run_times": {"this_property": ["HSE06 single point (22 atoms, 3×3×3 k-mesh, spin-polarised): 16 min on 16 vCPUs (AMD EPYC).", "HSE06 DFPT permittivity and Born charges with their ground state (22 atoms, 3×3×3 k-mesh, spin-polarised): 46 min on 32 vCPUs (AMD EPYC).", "Together these used 29 vCPU-hours."]}}